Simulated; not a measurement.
{"formula": "TiFePt3", "space_group": "C2/c", "property": "plasma frequency and Fermi velocity", "method": {"name": "r²SCAN", "program": "The DFT code and BoltzTraP2 26.3.1", "known_error": "In our tests on 28 metals, its plasma frequencies missed the measured ones by 13% in the median and were mostly too high, most of all in the magnets Fe and FeSn, at 1.7 and 2.6 times the measured."}, "notes": ["BoltzTraP2 interpolated the bands from 8668 irreducible k-points. The sums over the Fermi surface are at 300 K, without spin–orbit coupling. The plasma frequency is Drude's, unscreened. All electrons are taken to have one mean free path λ, which isn't calculated. Correlations that make electrons heavier are left out.", "These are the figures of the magnetic order that is given, and can change much with that order.", "The remaining notes are on the crystal's structure and ground state.", "r²SCAN puts the magnetic metals Cr, Fe and Co too low in energy beside many of their compounds, so one that has been made can seem unstable, most of all where that element is among its competing phases.", "r²SCAN can give a metal moments that are too large, or that the real one lacks, and can choose the wrong order."], "values": {"plasma_frequency_eV": 3.83, "rms_fermi_velocity_1e5_m_per_s": 3.55, "resistivity_times_mean_free_path_1e-16_ohm_m2": 13.7, "lowest_plasma_frequency_eV": 2.78, "highest_plasma_frequency_eV": 4.55, "resistivity_times_mean_free_path_along_best_axis_1e-16_ohm_m2": 10.9, "resistivity_times_mean_free_path_along_worst_axis_1e-16_ohm_m2": 22.5, "spin_polarisation_of_current_percent": -9}, "structure": {"cell": {"a": 4.676, "b": 14.18, "c": 4.668, "beta": 107.61}, "sites": [["Ti", "4e", 0, 0.1465, 0.25], ["Fe", "4e", 0, 0.3553, 0.25], ["Pt", "4e", 0, 0.5548, 0.25], ["Pt", "4e", 0, 0.7486, 0.25], ["Pt", "4e", 0, 0.9433, 0.25]], "relaxed_in": "r²SCAN", "starting_structure": "a calculated one from the Alexandria database"}, "ground_state": {"method": "r²SCAN", "program": "dft", "energy_above_hull_meV_per_atom": 72, "magnetic_order": "ferromagnetic"}, "notes_on_the_results": {"notes": ["The plasma frequency is 4.55 eV at 9° from [101], 3.97 at 9° from [10−1] and 2.78 along b, with a root mean square of 3.83.", "The resistivity times λ is 10.9 × 10⁻¹⁶ Ω m² normal to the ab plane, 12.2 along a and 22.5 along b, with a harmonic mean of 13.7.", "The mean plasma frequency is 2.59 eV for the majority spin and 2.83 eV for the minority spin, which add in squares. In these sums the two spins have 0.25 and 0.41 states per eV and atom, with root-mean-square velocities of 3.88 and 3.34 × 10⁵ m/s. With one relaxation time, the current's spin polarisation is 9%, in favour of the minority spin."]}, "run_times": {"this_property": ["r²SCAN single point with band energies, 37 runs (10 atoms, 756 k-points, spin-polarised): from 34 s (bands at 154 k-points) to 86 s (bands at 438 k-points) on 16 vCPUs, summing to 31 min.", "BoltzTraP2, band interpolation and Boltzmann transport, 4 runs (10 atoms, 15 bands): from 8 s (154 irreducible k-points) to 59 s (3,064 irreducible k-points) on 4 vCPUs (AMD EPYC), summing to 86 s.", "BoltzTraP2, band interpolation and Boltzmann transport (10 atoms, 15 bands, 8,668 irreducible k-points): 4.1 min on 32 vCPUs (AMD EPYC).", "Together these used 10 vCPU-hours."]}}